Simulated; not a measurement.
{"formula": "Ca(VO)2(PO4)2·4H2O", "space_group": "P1", "property": "Bader charges", "method": {"name": "r²SCAN+U (U = 1 eV on V), with Bader's analysis of the density", "program": "our DFT code", "known_error": "In our tests on over 100 crystals, our DFT code's and VASP's mean charges of an element differed by 0.01 e in the median, and by about 0.3 e at most, in perchlorates, where our DFT code's match a calculation with all the electrons."}, "notes": ["Sites are numbered by element in the order of the structure's list, and are given only where an element's atoms differ by 0.05 e or more.", "A Bader charge is not an oxidation state: in a salt it's usually smaller, and in an alloy it also counts how the atoms share the space.", "Our own script averages the atoms' charges, and gives any maximum of the density on a bond between two like atoms of a non-metal or metalloid to those atoms.", "The remaining notes are on the crystal's structure and ground state.", "r²SCAN+U can choose the wrong magnetic order, or give one to a crystal that really has none.", "A U can give moments to a compound with one d electron that really has none, as it does the metal SrVO₃, and VO₂, whose ions really pair."], "caution": "The crystal's structure or ground state is in some doubt; see the notes after the results.", "values": {"mean_charges_e": {"Ca": 1.69, "V": 2.19, "H": 0.64, "P": 3.88, "O": -1.35}, "charges_of_unlike_sites_e": {"O1": -1.52, "O2": -0.87, "O3": -1.29, "O4": -1.51, "O5": -1.26, "O6": -1.5, "O7": -1.5, "O8": -1.3, "O9": -1.5, "O10": -1.5, "O11": -0.91, "O12": -1.26, "O13": -1.51, "O14": -1.52}, "mean_basin_volumes_Å3": {"Ca": 12.1, "V": 7.4, "H": 1.7, "P": 2.7, "O": 14.8}}, "structure": {"cell": {"a": 6.343, "b": 6.34, "c": 6.599, "alpha": 107.06, "beta": 94.07, "gamma": 89.69}, "sites": [["Ca", "1a", -0.0139, -0.0087, -0.0114], ["V", "1a", 0.2022, 0.5293, 0.6233], ["V", "1a", 0.6919, 0.9619, 0.4438], ["H", "1a", 0.105, 0.5558, 0.0434], ["H", "1a", 0.2954, 0.7223, 0.1273], ["H", "1a", 0.3349, 0.213, 0.9181], ["H", "1a", 0.3435, 0.2817, 1.1697], ["H", "1a", 0.6017, 0.751, 0.9455], ["H", "1a", 0.5429, 0.9937, 0.0551], ["H", "1a", 0.8158, 0.4645, 0.1584], ["H", "1a", 0.832, 0.3973, 0.9085], ["P", "1a", 0.1925, 0.9972, 0.5222], ["P", "1a", 0.693, 0.4976, 0.5391], ["O", "1a", 0.1684, 0.8551, 0.6732], ["O", "1a", 0.196, 0.4569, 0.3707], ["O", "1a", 0.1979, 0.6583, 0.0023], ["O", "1a", 0.2219, 0.234, 0.6719], ["O", "1a", 0.3417, 0.1561, 0.0416], ["O", "1a", 0.381, 0.9239, 0.3871], ["O", "1a", 0.514, 0.5717, 0.691], ["O", "1a", 0.6488, 0.8797, 0.0658], ["O", "1a", 0.6643, 0.2572, 0.404], ["O", "1a", 0.702, 0.6322, 0.3789], ["O", "1a", 0.7367, 0.0217, 0.6969], ["O", "1a", 0.893, 0.3737, 0.0393], ["O", "1a", 0.8966, 0.5358, 0.6895], ["O", "1a", 0.9959, 0.9732, 0.3638]], "relaxed_in": "r²SCAN+U (U = 1 eV on V)", "starting_structure": "a measured one from the Crystallography Open Database"}, "ground_state": {"method": "r²SCAN+U", "program": "our DFT code", "energy_above_hull_meV_per_atom": 0, "magnetic_order": "ferromagnetic", "kind_of_order_is_decided_in_this_method": false}, "notes_on_the_results": {"notes": ["The remaining notes are on the crystal's structure and ground state.", "The magnetic order is undecided, since the lowest states are too close to rank with confidence."]}, "run_times": {"this_property": ["Our DFT code, r²SCAN+U single point with Bader charges (27 atoms, 180 k-points, spin-polarised): 83 s on 16 vCPUs (AMD EPYC)."]}}